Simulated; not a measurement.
{"formula": "CoSb2F12", "space_group": "P-1", "property": "orbital make-up of the electronic states", "method": {"name": "r²SCAN+U+rVV10 (U = 2.3 eV on Co), with Löwdin's projections of the states", "program": "our DFT code", "known_error": "In our tests on eleven compounds of Cr to Ni, VASP's U, which acts on other orbitals than our DFT code's, gave the d states 1 to 9 points more of the valence edge, in one made the lowest empty state another band's, and moved the d states' centre up by up to 0.4 eV and the anion's p down by up to 0.6 in the five where those were compared, while another choice of orbitals often changes a share by 10 to 60% of itself."}, "notes": ["Our DFT code projects the states on free atoms' orbitals, made orthogonal by Löwdin's method, and our own script averages over energy, so counts and shares are approximate.", "A shell's centre is the mean energy of the middle 80% of its filled states, over all its element's atoms, and its marks are the means around their 10% and 90% points. Its count includes its share of the bonds, so a formally empty shell has one too.", "What a shell has below the lowest energy that is counted, as in the 2s bands of N, O and F, is left out, so its count can be short.", "Energies are from the valence-band top, and states are counted down to −12 eV, or −17 for Sb 5s. A shell may have gaps between its marks, so its centre is a mean and needn't be a level. Weight in a distant band can pull a mark far out, and the centre too.", "The U lowers the filled states of the shell that it acts on and raises the empty ones, so these figures depend on its size.", "The shares of the highest filled and the lowest empty state are means over any states that are degenerate with them. Those within 0.3 eV can differ, since a flatter band nearby can outweigh that state.", "The rest of the states lies in shells that aren't named, such as most elements' outer s, or in no orbital, as between the atoms. Most metals' empty p shells aren't projected on, so their neighbours' counts and shares take in part of that weight.", "These states are calculated without spin–orbit coupling, which would split Sb 5p.", "The remaining notes are on the crystal's structure and ground state.", "In our tests on five chlorides and bromides, the gap in r²SCAN with a U was up to 1.5 eV too narrow. We have tested no fluoride, whose gap may be several eV too narrow.", "r²SCAN+U+rVV10 can choose the wrong magnetic order, or give one to a crystal that really has none."], "caution": "The crystal's structure or ground state is in some doubt; see the notes after the results.", "structure": {"cell": {"a": 4.948, "b": 5.365, "c": 8.515, "alpha": 74.48, "beta": 89.87, "gamma": 62.85}, "sites": [["Co", "1a", 0, 0, 0], ["Sb", "2i", 0.2616, 0.5109, 0.7323], ["F", "2i", 0.0354, 0.2583, 0.4499], ["F", "2i", -0.0016, 0.7318, 0.8698], ["F", "2i", 0.0683, 0.2626, 0.7987], ["F", "2i", 0.463, 0.7441, 0.061], ["F", "2i", 0.453, 0.7439, 0.7138], ["F", "2i", 0.4606, 0.7458, 0.3699]], "relaxed_in": "r²SCAN+U+rVV10 (U = 2.3 eV on Co)", "starting_structure": "a guess, made by putting other elements into another crystal's structure, and relaxing or resizing it with learned potentials"}, "values": {"filled_shells": {"Co 3d": {"electrons_per_atom": 7.1, "centre_eV": -1.98, "lower_mark_eV": -5.2, "upper_mark_eV": 0.0}, "Sb 5s": {"electrons_per_atom": 0.6, "centre_eV": -8.61, "lower_mark_eV": -8.7, "upper_mark_eV": -6.9}, "Sb 5p": {"electrons_per_atom": 0.8, "centre_eV": -5.22, "lower_mark_eV": -6.1, "upper_mark_eV": -3.1}, "F 2p": {"electrons_per_atom": 5.6, "centre_eV": -3.27, "lower_mark_eV": -5.9, "upper_mark_eV": -1.8}}, "shares_within_0.3_eV_of_the_valence_band_top_percent": {"Co 3d": 88, "F 2p": 11}, "shares_within_0.3_eV_of_the_conduction_band_bottom_percent": {"Sb 5s": 36, "F 2p": 24, "Co 3d": 18, "Sb 5p": 1, "the rest": 21}, "shares_of_the_highest_filled_state_percent": {"Co 3d": 87, "F 2p": 12}, "shares_of_the_lowest_empty_state_percent": {"Sb 5s": 43, "F 2p": 26, "Co 3d": 3, "the rest": 28}}, "ground_state": {"method": "r²SCAN+U+rVV10", "program": "our DFT code", "energy_above_hull_meV_per_atom": 0, "magnetic_order": "antiferromagnetic"}, "notes_on_the_results": {"notes": ["The remaining notes are on the crystal's structure and ground state.", "The electrons with a U may settle in several states, and this is the lowest that a search found in this cell."]}, "run_times": {"this_property": ["Our DFT code, r²SCAN+U+rVV10 single point with density of states (30 atoms, 54 k-points, 504-point k-mesh for the density of states, spin-polarised): 2.9 min on 16 vCPUs (AMD EPYC)."]}}